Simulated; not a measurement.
{"formula": "Ba3FeSb2O9", "space_group": "C2/m", "property": "relaxed structure and formation energy", "method": {"name": "r²SCAN+U (U = 2.5 eV on Fe)", "program": "dft", "known_error": "On oxides and halides with a U in our tests, it missed measured formation enthalpies by 0.03 eV per atom and volumes by 1% on average. Its competing phases and elements may have used any of our builds. Put on one zero, their energies agreed within 0.13 meV per atom in nine of ten, but about one magnetic run in fifty ended in another state."}, "notes": ["A learned potential took the relaxation's first steps, and DFT finished it. No distortion of lower symmetry was looked for, except any that an order of spins or orbitals brings, so the crystal may be unstable against one.", "The values with spin–orbit coupling rest on a further run, with no atom moved and the spins started along c. All the others leave it out.", "The hull is built from a list of measured and predicted phases of these elements, in the same method. Most of those were relaxed by a learned potential and then loosely by DFT, which in a few left the potential's cell as it was.", "The energies of the metals with a U, and of O₂, F₂ and Cl₂, each have a shift that is fitted to measured formation enthalpies.", "The states at the Fermi level are averaged over about 0.1 eV.", "A label such as Ba1 counts that element's sites, in the structure's order.", "The formation energy is relative to bcc Ba, Fe's fitted energy, rhombohedral Sb and O₂'s fitted energy.", "Our list of phases has no other structure of this formula, so none was compared.", "r²SCAN+U can choose the wrong magnetic order, or give one to a crystal that really has none.", "With a U, an order of the d orbitals can distort a crystal far more than it really does."], "caution": "Some of these results are doubtful; see the notes after them.", "structure": {"cell": {"a": 9.984, "b": 5.827, "c": 7.146, "beta": 91.21}, "sites": [["Ba", "2a", 0, 0, 0], ["Ba", "4i", 0.3345, 0, 0.3441], ["Fe", "2c", 0, 0, 0.5], ["Sb", "4i", 0.3315, 0, 0.8292], ["O", "2b", 0, 0.5, 0], ["O", "4e", 0.25, 0.25, 0], ["O", "4i", 0.1654, 0, 0.6781], ["O", "8j", 0.09, 0.2586, 0.3211]], "relaxed_in": "r²SCAN+U (U = 2.5 eV on Fe)", "before_relaxation": {"source": "a calculated one from the Alexandria database", "space_group": "P-3m1", "cell": {"a": 5.88, "c": 7.213}, "sites": [["Ba", "1a", 0, 0, 0], ["Ba", "2d", "1/3", "2/3", 0.3371], ["Fe", "1b", 0, 0, 0.5], ["Sb", "2d", "1/3", "2/3", 0.8249], ["O", "3e", 0.5, 0, 0], ["O", "6i", 0.167, 0.833, 0.6678]]}}, "values": {"formation_energy_eV_per_atom": -2.394, "energy_above_hull_meV_per_atom": 13, "band_gap_eV": 0.0, "states_at_fermi_level_per_eV_per_atom": 0.08, "unenhanced_sommerfeld_coefficient_mJ_per_K2_per_mol_of_atoms": 0.19, "density_g_per_cm3": 6.84, "volume_Å3_per_atom": 13.85, "magnetic_order": "antiferromagnetic", "kind_of_order_is_decided_in_this_method": true, "net_moment_μB_per_formula_unit": 0.0, "formation_energy_with_spin_orbit_eV_per_atom": -2.389, "band_gap_with_spin_orbit_eV": 0.0, "states_at_fermi_level_with_spin_orbit_per_eV_per_atom": 0.08, "dimensions_of_bonding": 3, "is_polar": false, "nearest_neighbours_Å": {"Sb–O": 1.94, "Fe–O": 2.06, "Ba–O": 2.86}, "neighbours": {"Ba1": "12 O at 2.86 to 2.91 Å [BaO₁₂ cuboctahedron]", "Ba2": "12 O at 2.86 to 2.99 Å [BaO₁₂ cuboctahedron]", "Fe": "6 O (2 at 2.06 and 4 at 2.18 Å) [FeO₆ octahedron]", "Sb": "6 O at 1.94 to 2.08 Å [SbO₆ octahedron]", "O1 and O2": "2 Sb at 2.06 to 2.08 Å (180° apart) and 4 Ba at 2.89 to 2.99 Å", "O3 and O4": "1 Sb at 1.94 to 1.96 Å, 1 Fe at 2.06 to 2.18 Å (Sb–O–Fe 175 to 177°) and 4 Ba at 2.86 to 2.95 Å"}, "shortest_distances_of_other_pairs_Å": {"Ba–Sb": 3.47, "Ba–Fe": 3.52, "Ba–Ba": 3.95}, "lowest_mixture_of_other_formulas": [{"formula": "Ba2FeSbO6", "space_group": "Fm-3m", "share_of_atoms": 0.667, "formation_energy_eV_per_atom": -2.432, "structure_is_from": "Alexandria"}, {"formula": "Ba2Sb2O5", "space_group": "Pnma", "share_of_atoms": 0.15, "formation_energy_eV_per_atom": -2.358, "structure_is_from": "the Materials Project"}, {"formula": "BaSb2O6", "space_group": "P-31m", "share_of_atoms": 0.1, "formation_energy_eV_per_atom": -2.174, "structure_is_from": "the Materials Project"}, {"formula": "Ba4Sb2O9", "space_group": "P6_3/m", "share_of_atoms": 0.083, "formation_energy_eV_per_atom": -2.574, "structure_is_by_analogy": true}], "energy_above_that_mixture_meV_per_atom": 13}, "notes_on_the_results": {"notes": ["The crystal's relaxation began in space group P-3m1 with 15 atoms in the primitive cell, and didn't keep that symmetry.", "Through its 12 O, Ba1 shares faces with 6 Ba, 2 Fe and 6 Sb, and corners with 12 Ba. Through its 12 O, Ba2 shares faces with 6 Ba, 3 Fe and 5 Sb, and corners with 12 Ba. Through its 6 O, Fe shares faces with 8 Ba, and corners with 6 Sb. Through its 6 O, Sb shares faces with 8 Ba, and corners with 3 Fe and 3 Sb (Sb–O–Sb 180°).", "Occupations of the d shells' natural orbitals, out of 1 for each spin, with U = 2.5 eV on Fe: Fe, majority 1.00 × 3, 0.98 × 2 and minority 0.96, 0.12, 0.07, 0.05 × 2.", "The electrons with a U may settle in several states, and this is the lowest that a search found in this cell. The orbitals with a U have less symmetry than the starting structure, and the atoms were free to follow.", "Its Fermi level lies about 0.5 eV above a gap of about 0.9 eV, with 2 electrons between them for every 30 atoms.", "The crystal comes out as a metal with its U, which suits insulators: a U favours moments, and an order of charges or orbitals that would open a gap can be missed."]}, "run_times": {"relaxation_and_ground_state": ["The learned potential PET-OMat, first guess at the structure, which DFT may not use (15 atoms): 7 s on 4 vCPUs (AMD EPYC).", "r²SCAN+U single point (15 atoms, 4×4×4 k-mesh, spin-polarised): 29 s on 4 vCPUs (AMD EPYC).", "r²SCAN+U search for the lowest filling of the orbitals, 4 runs (spin-polarised, light settings): from 62 s (15 atoms, 18 k-points) to 6.0 min (30 atoms, 8 k-points) on 4 vCPUs (AMD EPYC), summing to 11 min.", "r²SCAN+U single point, 11 runs (15 atoms): from 16 s (144 k-points, light settings) to 37 s (4×4×4 k-mesh, spin-polarised) on 4 vCPUs (AMD EPYC), summing to 4.9 min.", "r²SCAN+U single point, 12 runs (spin-polarised): from 9 s (15 atoms, 144 k-points, light settings) to 2.4 min (30 atoms, 256 k-points) on 16 vCPUs (AMD EPYC), summing to 6.6 min.", "r²SCAN+U relaxation, 8 runs (spin-polarised): from 35 s (15 atoms, 240 k-points, 5 steps) to 6.2 min (30 atoms, 256 k-points, 9 steps) on 16 vCPUs (AMD EPYC), summing to 16 min.", "r²SCAN+U single point with band energies (30 atoms, 256 k-points, bands at 322 k-points, spin-polarised): 4.6 min on 16 vCPUs (AMD EPYC).", "r²SCAN+U single point with density of states (30 atoms, 60 k-points, 480-point k-mesh for the density of states, spin-polarised): 2.3 min on 16 vCPUs (AMD EPYC).", "r²SCAN+U+SOC single point with density of states (30 atoms, 60 k-points, 480-point k-mesh for the density of states): 31 min on 16 vCPUs (AMD EPYC).", "Together these used 17 vCPU-hours."]}}